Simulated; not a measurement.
{"formula": "ZrO2", "space_group": "P4_2/nmc", "property": "a dopant's or impurity's charge states, levels and formation energy", "of": {"defect": "P on Zr's site"}, "series": ["Guests on Zr's site in ZrO2 (P4_2/nmc)", "P on Zr's site in different crystals"], "results": {"r²SCAN": {"method": {"name": "r²SCAN supercell at one k-point, searched from several starting structures in PBEsol, corrected for its size, and set against HSE06's band edges, with the energies of the states that are stable or nearly so from a larger supercell of 144 atoms", "program": "VASP 6.6.1 for the supercells and the alignment of the band edges, and our DFT code for the host's permittivities, gap in HSE06 and competing phases, with our own scripts for the search, the relaxations and the size correction", "known_error": "As it's run here, 16 levels of single donors were 0.12 eV from measured ones on average, or 39% of their mean depth. It gave no value for 4 more, which may be the harder ones. The tests of the method as it's run here weren't blind: the calculation, and our rules for which values count, were refined after results on those cases had been seen, though nothing was fitted to them. With earlier builds and no larger supercell, a blind test missed our pass mark on 20 donors, whose depths were 0.15 eV from measured ones on average (75% of the mean depth). Formation energies were checked only for 8 interstitial 3d metals in Si, and were 0.43 eV (16%) from measured ones on average, and mostly too low.", "formation_energies": "They are VASP's, all lowered by 0.01 eV, which is our DFT code's difference from it on single points at a charge of +1, each with its own elements. That is because VASP's PAW files here are lighter."}, "values": {"host_band_gap_in_HSE06_eV": 5.71, "stable_charges": [1, -1], "transition_levels": [{"charges": "+1/-1", "above_valence_band_eV": 4.55, "below_conduction_band_eV": 1.16}], "formation_energy_with_fermi_level_at_valence_band_top_eV": {"+1": -2.11, "-1": 6.99}, "formation_energy_with_fermi_level_in_mid_gap_eV": 0.75, "growth_for_these_energies": {"favours_the_defect": "most", "chemical_potentials_from_elements_at_0_K_eV": {"P": 0.0, "Zr": -4.04}, "in_equilibrium_with": ["elemental P", "solid Zr₂O(PO₄)₂ from the Materials Project"]}}, "bader_charges": {"method": "Bader's partition of r²SCAN's density in our DFT code, on VASP's structures and spins, in units of e. They are usually much smaller than formal charges.", "by_the_cell's_charge": {"+1": {"guest": 3.85, "atom_that_it_replaces": 2.7, "nearest_neighbours": [{"element": "O", "count": 4, "mean_charge": -1.54, "in_the_perfect_crystal": -1.35}]}, "−1": {"guest": 2.34, "atom_that_it_replaces": 2.7, "nearest_neighbours": [{"element": "O", "count": 3, "mean_charge": -1.49, "in_the_perfect_crystal": -1.35}]}}}, "second_code": {"method": "Our DFT code repeated the stable states in r²SCAN as single points on VASP's structures and spins, with its own PAW files and its own energies of the elements. It then searched each for a lower electronic state, with the spin free and the atoms held. The structures, the band edges, any change in a larger supercell and any hydrogen-like estimate are taken from the first calculation, so those aren't checked.", "levels_above_valence_band": {"(+1/−1)": {"VASP_eV": 4.55, "dft_eV": 4.53, "difference_as_percent_of_the_gap": -0.3}}, "formation_energy_from_the_elements_in_mid_gap": {"VASP_eV": 4.79, "dft_eV": 4.78, "difference_as_percent": -0.2}, "search_by_charge": {"+1": "It found no state more than 0.05 eV lower.", "−1": "It found no state more than 0.05 eV lower."}}}, "HSE06": {"method": {"name": "HSE06 supercell at one k-point, with the atoms relaxed from where r²SCAN left them after a search in PBEsol, and corrected for its size, with r²SCAN's changes of energy in a larger supercell of 144 atoms", "program": "Our DFT code, after the semilocal runs in VASP 6.6.1, with our own scripts for the search, the relaxations and the size correction", "known_error": "As it's run here, 19 levels of single donors were 0.10 eV from measured ones on average, or 32% of their mean depth. It gave no value for 1 more, which may be the harder ones. The tests of the method as it's run here weren't blind: the calculation, and our rules for which values count, were refined after results on those cases had been seen, though nothing was fitted to them. With an earlier build of VASP, no larger supercell and the atoms held, a blind test missed our pass mark on 20 donors, whose depths were 0.13 eV from measured ones on average (59% of the mean depth)."}, "values": {"host_band_gap_eV": 5.71, "stable_charges": [1, -1], "transition_levels": [{"charges": "+1/-1", "above_valence_band_eV": 4.5, "below_conduction_band_eV": 1.2}]}}, "DD-RSH-CAM": {"method": {"name": "DD-RSH-CAM supercell at one k-point, with the atoms relaxed from where r²SCAN left them after a search in PBEsol, and corrected for its size, with r²SCAN's changes of energy in a larger supercell of 144 atoms", "program": "Our DFT code, after the semilocal runs in VASP 6.6.1, with our own scripts for the search, the relaxations and the size correction", "known_error": "As it's run here, 20 levels of single donors were 0.15 eV from measured ones on average, or 50% of their mean depth, and mostly too deep. The tests of the method as it's run here weren't blind: the calculation, and our rules for which values count, were refined after results on those cases had been seen, though nothing was fitted to them. With an earlier build of VASP, no larger supercell and the atoms held, a blind test missed our pass mark on 17 donors, whose depths were 0.19 eV from measured ones on average (79% of the mean depth)."}, "values": {"host_band_gap_eV": 6.64, "stable_charges": [1, -1], "transition_levels": [{"charges": "+1/-1", "above_valence_band_eV": 5.1, "below_conduction_band_eV": 1.54}]}}}, "agreement": "The functionals r²SCAN, HSE06 and DD-RSH-CAM agree that this defect can turn positive (a donor level) or negative (an acceptor level), and that it is stable at a charge of +1 and −1. A level counts here however deep it is, and needn't dope the crystal. The one level that can be compared is (+1/−1): r²SCAN, HSE06 and DD-RSH-CAM put it 80%, 79% and 77% of the way up their gaps, and differ by 3% of the gap. These results aren't independent: the hybrids start from r²SCAN's structures and spins, or from each other's, and try no other charge, and r²SCAN takes HSE06's band edges.", "formation_energy_from_the_elements_in_mid_gap": {"about": "The guest comes from its element at 0 K, and any atom that it replaces returns to its own, so no compound limits their chemical potentials. The Fermi level is in the middle of HSE06's gap, and each method has its own lowest charge there. The elements have r²SCAN's structures and magnetic orders in each method, but for weak moments and moves worth under 0.05 eV, and any change that r²SCAN found in a larger supercell is added in each. Unless it's noted otherwise, the r²SCAN and rev-vdW-DF2 values are VASP's, shifted by our DFT code's difference from it on single points in r²SCAN. The HSE06 value comes from the same code and supercells as its levels, with no dispersion forces. The rev-vdW-DF2 value comes from single points in VASP on r²SCAN's structures and spins, at each charge within 0.5 eV of the lowest in r²SCAN. HSE06's and rev-vdW-DF2's formation energies haven't been checked against measurements. HSE06's value rests on elemental Zr, and a hybrid is poorly suited to a metal with partly filled d bands.", "r²SCAN": {"program": "VASP, shifted towards our DFT code", "charge": 1, "energy_eV": 4.78}, "HSE06": {"program": "our DFT code", "charge": 1, "energy_eV": 4.53, "by_charge_with_fermi_level_at_valence_band_top_eV": {"+1": 1.68, "−1": 10.69}}, "rev-vdW-DF2": {"program": "VASP, shifted towards our DFT code", "charge": 1, "energy_eV": 4.87}, "agreement": {"on_the_sign": "they agree", "spread_eV": 0.34, "spread_as_percent_of_the_mean_size": 7}}, "explaining_quantities": {"about": "These are for the first supercell, and the charges that came out stable, except those whose energy is only an estimate. Each functional relaxes from the last one's structure, and stops once it's predicted to gain under 8 meV more (16 in r²SCAN, after its first step), so distances may be a few hundredths of an Å off its own minimum, or still the last one's. One k-point can split bonds that should be equal, by as much as 6% for a soft centre in a narrow gap, and so a splitting of that size doesn't show a real distortion. A guest's move off its site may be false too. Orbitals are Kohn–Sham ones at the supercell's one k-point, which misses the band edges, and count from that functional's own valence-band top with no correction for the cell's charge, so they aren't transition levels. The nearest atoms needn't all be bonded.", "host_band_edges_on_r²SCAN's_structure_with_the_mean_potentials_aligned": {"r²SCAN": {"valence_band_top_eV": 0.0, "conduction_band_bottom_eV": 4.59}, "HSE06": {"valence_band_top_eV": -0.72, "conduction_band_bottom_eV": 4.99}}, "host_static_permittivity_in_r²SCAN_principal_values": [18.0, 76.2, 76.2], "r²SCAN": {"moments_and_shares": "within VASP's atomic spheres", "nearest_atoms_of_the_replaced_atom_Å": {"O": [2.08, 2.08, 2.08, 2.08, 2.39, 2.39, 2.39, 2.39]}, "by_charge": {"+1": {"nearest_atoms_Å": {"O": [1.57, 1.57, 1.57, 1.57, 2.8, 2.8, 2.8, 2.81]}, "guest_off_its_site_Å": 0.0, "largest_move_of_a_host_atom_Å": 0.51, "the_cell's_moment_μB": 0, "highest_filled_orbital": {"eV": -0.06, "percent_on_the_guest": 0}, "lowest_empty_orbital": {"eV": 4.75, "percent_on_the_guest": 0}}, "-1": {"nearest_atoms_Å": {"O": [1.63, 1.64, 1.72, 2.59, 2.79, 2.81, 2.91, 2.97]}, "guest_off_its_site_Å": 0.66, "largest_move_of_a_host_atom_Å": 0.41, "the_cell's_moment_μB": 0, "highest_filled_orbital": {"eV": 1.72, "percent_on_the_guest": 38}, "lowest_empty_orbital": {"eV": 4.82, "percent_on_the_guest": 0}}}}, "HSE06": {"moments_and_shares": "Hirshfeld's and Voronoi's, in our DFT code", "nearest_atoms_of_the_replaced_atom_Å": {"O": [2.07, 2.07, 2.07, 2.07, 2.4, 2.4, 2.4, 2.4]}, "by_charge": {"+1": {"nearest_atoms_Å": {"O": [1.57, 1.57, 1.57, 1.57, 2.83, 2.82, 2.83, 2.82]}, "guest_off_its_site_Å": 0.0, "largest_move_of_a_host_atom_Å": 0.51, "the_cell's_moment_μB": 0, "highest_filled_orbital": {"eV": -0.07, "percent_on_the_guest": 0}, "lowest_empty_orbital": {"eV": 5.93, "percent_on_the_guest": 0}}, "-1": {"nearest_atoms_Å": {"O": [1.62, 1.63, 1.71, 2.64, 2.81, 2.85, 2.97, 3.02]}, "guest_off_its_site_Å": 0.69, "largest_move_of_a_host_atom_Å": 0.43, "the_cell's_moment_μB": 0, "highest_filled_orbital": {"eV": 1.85, "percent_on_the_guest": 44}, "lowest_empty_orbital": {"eV": 5.97, "percent_on_the_guest": 0}}}}, "DD-RSH-CAM": {"moments_and_shares": "Hirshfeld's and Voronoi's, in our DFT code", "nearest_atoms_of_the_replaced_atom_Å": {"O": [2.06, 2.06, 2.06, 2.06, 2.41, 2.41, 2.41, 2.41]}, "by_charge": {"+1": {"nearest_atoms_Å": {"O": [1.55, 1.55, 1.55, 1.55, 2.84, 2.84, 2.84, 2.84]}, "guest_off_its_site_Å": 0.0, "largest_move_of_a_host_atom_Å": 0.52, "the_cell's_moment_μB": 0, "highest_filled_orbital": {"eV": -0.07, "percent_on_the_guest": 0}, "lowest_empty_orbital": {"eV": 6.84, "percent_on_the_guest": 0}}, "-1": {"nearest_atoms_Å": {"O": [1.6, 1.61, 1.68, 2.68, 2.81, 2.9, 3.03, 3.08]}, "guest_off_its_site_Å": 0.74, "largest_move_of_a_host_atom_Å": 0.46, "the_cell's_moment_μB": 0, "highest_filled_orbital": {"eV": 2.11, "percent_on_the_guest": 48}, "lowest_empty_orbital": {"eV": 6.9, "percent_on_the_guest": 0}}}}}, "structure": {"host": {"relaxed_in": "r²SCAN", "relaxed_by": "our DFT code", "origin_choice": 2, "cell": {"a": 3.601, "c": 5.227}, "sites": [["Zr", "2a", 0.75, 0.25, 0.75], ["O", "4d", 0.25, 0.25, 0.0532]], "starting_structure": "a calculated one from the Materials Project"}, "defect_in_r²SCAN": {"supercell_vectors_Å": [[3.601, 7.202, -5.227], [3.601, 7.202, 5.227], [7.202, -3.601, -5.227]], "the_16_nearest_atoms_from_the_guest_by_charge_Å": {"+1": [["O", 0.03, 1.33, 0.84], ["O", -0.04, -1.33, 0.84], ["O", -1.33, 0.04, -0.84], ["O", 1.33, -0.03, -0.84], ["O", 2.2, -0.02, 1.74], ["O", 0.02, 2.2, -1.74], ["O", -0.02, -2.2, -1.74], ["O", -2.2, 0.02, 1.74], ["Zr", -3.58, -0.01, 0.09], ["Zr", 0.01, -3.58, -0.1], ["Zr", 3.58, 0.02, 0.09], ["Zr", -0.01, 3.58, -0.1], ["Zr", -1.81, -1.76, 2.64], ["Zr", 1.81, 1.76, 2.64], ["Zr", 1.76, -1.81, -2.65], ["Zr", -1.76, 1.81, -2.65]], "-1": [["O", -1.2, 0.09, -1.1], ["O", 0.23, 1.53, 0.56], ["O", -1.09, -0.28, 1.3], ["O", 0.53, -2.34, 0.98], ["O", 0.59, 1.82, -2.03], ["O", 2.48, -0.25, 1.28], ["O", 2.46, -0.23, -1.54], ["O", 0.48, -2.24, -1.89], ["Zr", -1.31, 1.64, 2.35], ["Zr", -3.16, -0.19, -0.29], ["Zr", -1.18, -2.16, 2.33], ["Zr", 0.55, 3.37, -0.43], ["O", -2.97, 1.57, 0.77], ["Zr", -1.25, 1.59, -2.92], ["O", 0.52, 1.5, 3.23], ["Zr", 2.39, 1.47, 2.35]]}}}, "notes": {"on all the methods": ["Charges from +1 to −1 were calculated, in a supercell of 60 atoms whose images lie 9.6 Å apart. There, at one mean-value k-point, away from Γ, VASP relaxed 39 defect structures with PBEsol, and then, with r²SCAN, the best at each charge that the defect held. A relaxation stops, often at its first step in the second functional, once it is predicted to gain under 4 meV more in the first or 8 meV in the second (16 after its first step), and that gain is counted. One that runs out of steps may have up to 50 meV left. The size correction (after Kumagai and Oba) uses a static permittivity of 18 to 76 by axis. Of the structures in PBEsol, 24 began from random distortions, at charges of +1 and −1. Where PBEsol left other forms near the best there, the lowest few were relaxed in r²SCAN too. Last, four in PBEsol began from the best structure of a nearby charge. That stage found no clearly lower state that is counted.", "Only the nearest neighbours are listed, so longer bonds may be left out.", "Every value leaves out spin–orbit coupling, which in r²SCAN hardly changes the host's gap.", "The host was relaxed with its symmetry kept. On a coarser k-mesh that both codes took, VASP's gap with the supercell's PAW files differs from our DFT code's in HSE06 by +0.002 eV (+0.0%), and in DD-RSH-CAM by +0.007 eV (+0.1%).", "DD-RSH-CAM's share of exact exchange comes from the electronic permittivity in r²SCAN, and wasn't made self-consistent. Fitted to the screening in the random-phase approximation on r²SCAN's bands, its inverse range is 1.49 Å⁻¹.", "The search can still miss a lower structure. In 91 settled defects of a random sample, twelve further random starting structures at each charge that they held lowered the least energy at some Fermi level by over 0.1 eV in 11, in r²SCAN's first supercell. The median of those falls was 0.4 eV (17% of the gap), and the largest 1.9 eV. Counting unstable charges too, 27 of 424 states fell by over 0.1 eV. This record's values include no such further random structures.", "To scale any error here, 0.1 eV is 1.8% of this crystal's gap in HSE06. The tests and other runs of ours that the methods' notes cite mostly used earlier builds of the programs."], "on r²SCAN": ["Aligned by the mean electrostatic potential, HSE06's valence-band top lies 0.72 eV below r²SCAN's, and its conduction-band bottom 0.40 eV above r²SCAN's, whose gap is 4.59 eV with the supercell's settings. Unless it is said below, a deep level stays put while those edges move, so its depth changes by that edge's shift.", "With r²SCAN, VASP also relaxed the states that are stable or nearly so in a larger supercell, of 144 atoms whose images lie 12.7 Å apart, and corrected them likewise. That changed their energies by +0.42 eV at +1, +0.06 eV at 0, +0.73 eV at 0 with the electron trapped and −0.07 eV at −1. The results include those changes, while the structures are the first cell's. Any other charge takes the change of the nearest one that was repeated without a trapped carrier. Counting from the valence-band top, the first cell alone gave (+1/−1) at 4.79 eV. A still larger cell might move (+1/−1) and the formation energy by up to as much again, either way.", "The level (+1/−1) takes more than one electron at once (negative U), and there the charge 0 lies 0.63 eV higher with its electron self-trapped (and its self-interaction taken out).", "At a charge of +1, it has 4 O at 1.57 Å, where Zr had 8 O at 2.07 to 2.40 Å (of which 4 O are now 2.80 Å away). At a charge of −1, it has 3 O at 1.63 to 1.72 Å, where Zr had 8 O at 2.07 to 2.40 Å (of which 5 O are now 2.59 to 2.97 Å away), and lies 0.7 Å off the site.", "These further numbers aren't settled. The distortion that traps the electron costs 0.79 eV, so that its light would peak at 4.39 eV.", "With the Fermi level at the valence-band top, the formation energy is 3.07 eV at a charge of 0. By these runs that charge is never stable.", "O₂ is taken as no richer than at 1000 K and 1 bar, and all else is at 0 K. With the Fermi level less than 2.11 eV above the valence-band top its energy is below zero, so it would form until it had pushed the Fermi level back.", "HSE06 often makes so wide a gap too narrow, by a few tenths of an eV or, in the widest, by over 2 eV, so levels may lie further from one edge or both than is given, and one just inside the true gap may be missed. The edges' error also passes into the formation energies of charged states, and of those with a shallow or localised carrier.", "The chemical potentials rest on energies at 0 K in r²SCAN, by our DFT code, of the elements, the host and any competing phases, each relaxed within its symmetry and searched for lower magnetic states in small cells. Those phases were picked from lists of known and predicted crystals by earlier calculations and learned potentials' estimates, so one may have been missed. Unmeasured cells that seem to be only the host with a little of the guest weren't counted."], "on HSE06": ["Our DFT code then relaxed the perfect cell and four of the defect's structures in HSE06, on the same lattice. The perfect cell's atoms moved by up to 0.02 Å, which gained 0.02 eV, and the defect's structures were given the same moves beforehand. The valence-band top and the gap of 5.71 eV are HSE06's by our DFT code for the crystal's own cell, whose atoms were relaxed likewise, but on a k-mesh and with its symmetry kept. That hardly changed the gap.", "At each structure's end our DFT code searched for a lower electronic state, with the net spin free. The atoms were held in that search, so it can miss a state that is lower only once they have moved. For the states that count it found none more than 0.03 eV lower.", "With r²SCAN, VASP also relaxed the states that are stable or nearly so in a larger supercell, of 144 atoms whose images lie 12.7 Å apart, and corrected them likewise. That changed their energies by +0.42 eV at +1, +0.06 eV at 0 and −0.07 eV at −1. HSE06 wasn't run in that cell, and its energies at those charges are given the same changes. A still larger cell might move a level by up to as much again, either way. Any other charge takes the change of the nearest one that was repeated without a trapped carrier. Where its own electron is spread and not trapped, that state takes the change of the one without it.", "As the Fermi level rises through the gap, the defect's charge goes from +1 to −1. (+1/−1) lies 4.50 eV above the valence-band top and 1.20 eV below the conduction-band bottom. It takes more than one electron at once (negative U), and there the charge 0 lies 0.58 eV higher.", "Counting from the valence-band top, the study from r²SCAN's energies, in the same gap, has (+1/−1) at 4.55 eV.", "At a charge of +1, it has 4 O at 1.57 Å, where Zr had 8 O at 2.07 to 2.41 Å (of which 4 O are now 2.83 Å away). At a charge of −1, it has 3 O at 1.62 to 1.71 Å, where Zr had 8 O at 2.07 to 2.41 Å (of which 5 O are now 2.64 to 3.02 Å away), and lies 0.7 Å off the site.", "The defect's own relaxation in HSE06 gained 0.02 eV at +1, 0.02 eV at 0 and 0.04 eV at −1.", "HSE06 often makes so wide a gap too narrow, by a few tenths of an eV or, in the widest, by over 2 eV, so levels may lie further from one edge or both than is given, and one just inside the true gap may be missed."], "on DD-RSH-CAM": ["Our DFT code then relaxed the perfect cell and four of the defect's structures in DD-RSH-CAM, on the same lattice. The perfect cell's atoms moved by up to 0.03 Å, which gained 0.08 eV, and the defect's structures were given the same moves beforehand. The valence-band top and the gap of 6.64 eV are DD-RSH-CAM's by our DFT code for the crystal's own cell, whose atoms were relaxed likewise, but on a k-mesh and with its symmetry kept. That widened the gap by 0.03 eV. DD-RSH-CAM's share of exact exchange falls from 100% at short range to 20% at long range, which is the inverse of the crystal's electronic permittivity, and is half way between at 0.3 Å. Where a band edge is made of d levels whose shell isn't full, DD-RSH-CAM's gap can be far too wide: by 1 to 3 eV in the monoxides from MnO to NiO (Liu et al., 2020, J. Phys.: Condens. Matter 32, 015502). In our tests it is 0.7 eV too wide in TiO₂, whose shell is empty, and in LiCoO₂, whose cobalt has no moment, it is 6.5 eV where HSE06 gives 4.2.", "At each structure's end our DFT code searched for a lower electronic state, with the net spin free. The atoms were held in that search, so it can miss a state that is lower only once they have moved. For the states that count it found none more than 0.03 eV lower.", "With r²SCAN, VASP also relaxed the states that are stable or nearly so in a larger supercell, of 144 atoms whose images lie 12.7 Å apart, and corrected them likewise. That changed their energies by +0.42 eV at +1, +0.06 eV at 0 and −0.07 eV at −1. DD-RSH-CAM wasn't run in that cell, and its energies at those charges are given the same changes. A still larger cell might move a level by up to as much again, either way. Any other charge takes the change of the nearest one that was repeated without a trapped carrier. Where its own electron is spread and not trapped, that state takes the change of the one without it.", "As the Fermi level rises through the gap, the defect's charge goes from +1 to −1. (+1/−1) lies 5.10 eV above the valence-band top and 1.54 eV below the conduction-band bottom. It takes more than one electron at once (negative U), and there the charge 0 lies 0.56 eV higher.", "Counting from the valence-band top, the study from r²SCAN's energies, in HSE06's gap of 5.7 eV, has (+1/−1) at 4.55 eV. That puts (+1/−1) 1.16 eV below HSE06's conduction-band bottom.", "At a charge of +1, it has 4 O at 1.55 Å, where Zr had 8 O at 2.06 to 2.42 Å (of which 4 O are now 2.84 Å away). At a charge of −1, it has 3 O at 1.60 to 1.68 Å, where Zr had 8 O at 2.06 to 2.42 Å (of which 5 O are now 2.68 to 3.08 Å away), and lies 0.7 Å off the site.", "The defect's own relaxation in DD-RSH-CAM gained 0.04 eV at +1, 0.04 eV at 0 and 0.13 eV at −1."]}, "run_times": ["HSE06 single point, with a search for lower states, in our DFT code (60 atoms): 186 s on 8 vCPUs (AMD EPYC).", "HSE06 relaxation, with a search for lower states, in our DFT code (60 atoms): 112 s on 8 vCPUs (AMD EPYC).", "HSE06 band edges of the host in our DFT code (6 atoms): 7 s on 16 vCPUs (AMD EPYC).", "HSE06 relaxation of the host's own cell in our DFT code (6 atoms): 18 s on 8 vCPUs (AMD EPYC).", "HSE06 band edges of the host in our DFT code (6 atoms): 16 s on 8 vCPUs (AMD EPYC).", "HSE06 relaxation, with a search for lower states, in our DFT code, 4 runs (60 atoms): 16 to 22 s each on one H200.", "DD-RSH-CAM single point, with a search for lower states, in our DFT code (60 atoms): 276 s on 8 vCPUs (AMD EPYC).", "DD-RSH-CAM relaxation, with a search for lower states, in our DFT code (60 atoms): 160 s on 8 vCPUs (AMD EPYC).", "DD-RSH-CAM band edges of the host in our DFT code (6 atoms): 8 s on 16 vCPUs (AMD EPYC).", "DD-RSH-CAM relaxation of the host's own cell in our DFT code (6 atoms): 31 s on 8 vCPUs (Intel Xeon).", "DD-RSH-CAM band edges of the host in our DFT code (6 atoms): 13 s on 8 vCPUs (AMD EPYC).", "DD-RSH-CAM relaxation, with a search for lower states, in our DFT code, 4 runs (60 atoms): 23 to 34 s each on one H200.", "HSE06 single point of a reference in our DFT code, 2 runs (2 to 4 atoms): 20 to 41 s each on 8 vCPUs (AMD EPYC).", "r²SCAN single point, with a search for lower states, in our DFT code, 3 runs (60 atoms): 38 to 70 s each on 8 vCPUs (AMD EPYC, Intel Xeon).", "r²SCAN single point of a reference in our DFT code, 2 runs (2 to 4 atoms): 3 to 8 s each on 8 vCPUs (AMD EPYC)."]}